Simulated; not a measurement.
{"formula": "Mg7Ga3", "space_group": "C2/m", "property": "optical response and colour of a metal", "method": {"name": "r²SCAN", "program": "dft", "known_error": "In our tests on 21 metals, its reflectance near 633 nm missed the measured one by 4 percentage points in the median, but by 19 to 28 in copper, TiN and AuAl₂, and in an earlier test by 38 in VN."}, "notes": ["The spectrum is that of independent particles, without local fields or spin–orbit coupling. The free electrons' damping isn't calculated, but taken as 0.1 eV. The transitions between bands are smeared by 0.1 eV, and their lifetimes, which would smooth peaks and dips, are left out.", "A reflectance is a flat surface's at normal incidence, and the colour is that of its mirror reflection in daylight. They and ε are means over polarisations. The film is free-standing and has that mean ε, and the sunlight is AM1.5G. The sphere is far smaller than the wavelength, and a value for a range is a mean over photon energy.", "The lowest plasmon is taken as the first energy at which ε₁ rises through zero with an ε₂ under 2, or under 5 if that zero is sharp. The strongest peak of energy loss can lie far higher. Over 8 eV ε₁ often grazes zero, so the plasmon can be many eV wide, and another zero could have counted. Its energy hasn't been tested against measurement."], "structure": {"cell": {"a": 15.047, "b": 4.494, "c": 6.085, "beta": 103.85}, "sites": [["Mg", "2a", 0, 0, 0], ["Mg", "4i", 0.2053, 0, 0.6521], ["Mg", "4i", 0.3759, 0, 0.1154], ["Mg", "4i", 0.4139, 0, 0.6457], ["Ga", "2c", 0, 0, 0.5], ["Ga", "4i", 0.189, 0, 0.1721]], "relaxed_in": "r²SCAN", "starting_structure": "a calculated one from the Alexandria database"}, "values": {"unscreened_plasma_energy_of_free_electrons_eV": 6.13, "least_unscreened_plasma_energy_over_polarisations_eV": 5.85, "polarisation_of_plasmon_and_onset": "in the direction in which the crystal conducts best", "lowest_plasmon_eV": 12.43, "interband_onset_eV": null, "reflectance_percent": {"450 nm": 81, "550 nm": 80, "633 nm": 78, "650 nm": 77}, "permittivity_at_633_nm": {"ε1": -27, "ε2": 29}, "interband_ε2": {"0.5 eV": 126, "0.75 eV": 75, "1 eV": 51, "1.25 eV": 50, "1.5 eV": 38, "2 eV": 27, "3 eV": 8.5, "5 eV": 1.5}, "plasmonic_quality_−ε1/ε2_at_633_nm": 0.93, "colour_CIELAB": {"L*": 91, "a*": -1, "b*": -1, "C*": 1}, "sunlight_absorbed_by_an_opaque_piece_percent": 20, "daylight_through_a_10_nm_film_percent": 13, "width_of_hyperbolic_range_eV": 0.0, "absorption_of_a_small_sphere_in_water_um2_per_um3": {"400 to 700 nm": 7.2, "700 to 1350 nm": 2.4}, "mean_interband_ε2_from_800_to_2500_nm": 62}, "ground_state": {"method": "r²SCAN", "program": "dft", "energy_above_hull_meV_per_atom": 42, "magnetic_order": "none"}, "notes_on_the_results": {"notes": ["The free electrons' plasma energy is 6.13 eV (6.5 at 32° from c, 6.0 at 45° from a and 5.9 along b). The plasmon is given for light polarised in the direction in which the crystal conducts best. With the transitions between bands, the lowest plasmon lies at 12.43 eV, where that polarisation's ε₁ rises through zero and ε₂, with the free electrons' part, is 0.10.", "For light polarised in the direction in which the crystal conducts best, the ε₂ of the transitions between bands is already over 1 at 0.3 eV, the lowest energy that is looked at, so no onset is given. A clear window, in which it stays under 1 just above the plasmon, is looked for only where the plasmon lies under 5 eV.", "At 633 nm, depending on the polarisation, the reflectance runs from 73 to 80%, a contrast of 7 points.", "The absorption of a small sphere of it in water has no strong, clear peak between 0.5 and 5 eV, but rises to 108 μm² per μm³ by 5 eV. The sphere's plasmon needs ε₁ near −3.5 and a small ε₂."]}, "run_times": {"this_property": ["r²SCAN single point with independent-particle optics (10 atoms, 315 k-points, 115 bands, k·p interpolation between the k-points): 37 s on 16 vCPUs (AMD EPYC)."]}}